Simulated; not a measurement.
{"material": "amorphous SiO₂/largely crystalline HfO₂ with an oxide layer of 75% Ge and 25% Mg", "family": "dipole layers between amorphous silica and largely crystalline hafnia", "design": {"dopant": "Mg", "codopant": "Ge", "share": 75}, "added_cations_1e14_per_cm2": {"Ge": 5.44, "Mg": 1.81}, "method": "Learned potentials made this structure. NEP89 quenched the two films, and PET-MAD relaxed them, and then, with every mass set to 25 u, melted the middle of the stack at 5000 K, held it at 3200 K for 4.5 ps, cooled it to 1400 K in 9 ps and then to 100 K, and relaxed it. r²SCAN at 500 eV (PAW, Γ point, dipole correction) then relaxed it for up to 12 steps, towards 0.12 eV/Å. Atoms tagged 0 stayed where the potentials put them, and those tagged 2 moved as one body. The undoped stacks' and crystalline oxides' values were calculated beforehand in the DFT code, with the same PAW files. A threshold shift is the vacuum step of a blank, which is the same stack with a layer of HfO₂, less this stack's.", "check_against_measurements": "This method missed its check: for six elements, differences between mean shifts were 0.32 V off, where 0.25 was allowed and predicting no change gives 0.44. That supports a large change's direction, and not its size. The other quantities are unchecked. No measured shift was compared for Ge.", "limits": "There is no silicon channel, gate metal or fixed charge, and the layer was put at the interface by hand. The potentials have no explicit long-range electrostatics. PET-MAD's energies favour large dipoles more than r²SCAN's do, so it probably exaggerates differences between layers. The slab's free faces can set its gap. The melt's height is fixed by an assumed volume for each oxide, which the added thickness mostly repeats.", "note": "This is one small glass. Its step scatters from glass to glass by 0.6 to 1.2 V, depending on the layer, so only the mean of many is a prediction. A state's shares are as the DFT code divides it among the atoms, and another division would give other shares.", "zero_of_the_shifts": "The blank only adds HfO₂ to HfO₂, which should shift nothing, yet its vacuum step lies 0.26 ± 0.05 V from that of the stack with no layer, for an unknown cause. So the zero of these shifts is unsure by about that much, and those from the blank were mostly more negative than the measured ones. This layer's mean shift is negative from the blank and positive from the stack with no layer, so the calculation doesn't show which way it moves a threshold.", "threshold_shift_of_all_cells_V": {"mean": -0.193, "standard_error": 0.07, "cells": 127, "mean_from_the_stack_with_no_layer": 0.063}, "r2SCAN": {"vacuum_step_hafnia_less_silica_eV": -0.507, "slab_gap_eV": 2.998, "highest_filled_state_shares": {"Si": 0.0, "O": 0.94, "Hf": 0.06, "Ge": 0.0, "Mg": 0.0}, "lowest_empty_state_shares": {"Si": 0.06, "O": 0.6, "Hf": 0.02, "Ge": 0.28, "Mg": 0.04}, "threshold_shift_V": -0.454, "largest_force_left_eV_per_angstrom": 0.087, "dopants": {"Ge": {"effective_coordination_number": 3.95, "oxygen_bond_angstrom": 1.749, "share_of_its_oxygens_on_Si": 0.45, "share_of_its_oxygens_on_Hf": 0.5}, "Mg": {"effective_coordination_number": 3.96, "oxygen_bond_angstrom": 2.06, "share_of_its_oxygens_on_Si": 0.56, "share_of_its_oxygens_on_Hf": 0.56}}, "Si_O_Si_bridges": 39, "oxygens_on_one_Si": 18, "O_O_bonds": 0}, "structure_from_the_learned_potentials": {"cell_angstrom": [10.5, 10.5, 29.0], "elements": "Si O Si O O Si Si O Si O O O O Si O Si O O O O Si O Si O O Si Si Si O O O O Si O O Si O O O Si O O O Si O Si O O O O O O O Si Si O O O O O O O Si Si Si O Si O O Si O O Hf Hf Hf Hf Hf O O O Hf Hf O Hf Hf O O O O O O Hf O O O O O O Hf Hf O Hf O O O O O O Hf O O O Hf O Hf O Hf Hf O O O O O Hf O Hf O O O O O Hf Hf O Hf Hf O O O O O O O O O Ge O Ge Ge O O O O O Ge Ge O Mg Mg O O O O Ge O O", "tags": "1111001010010000000001011110000101010010101000101011001100011111111100112221222221112211211212121111121211121212221211212212121212211221211121221111111111111111111111", "positions_angstrom": [[6.927, 4.753, 9.194], [6.473, 2.241, 15.128], [1.487, 0.914, 13.247], [0.289, 0.025, 12.662], [0.617, 8.298, 5.828], [5.634, 7.336, 8.509], [8.528, 5.385, 14.236], [6.863, 6.361, 8.959], [10.333, 9.071, 12.05], [8.092, 10.269, 7.905], [0.619, 5.64, 5.964], [4.817, 7.69, 9.875], [3.835, 1.949, 5.338], [0.667, 4.243, 6.794], [4.625, 6.351, 7.683], [8.202, 0.136, 6.31], [4.425, 3.103, 7.58], [7.179, 9.641, 5.498], [0.771, 4.534, 8.393], [8.822, 2.155, 8.539], [4.677, 1.736, 8.418], [5.576, 4.368, 9.965], [8.435, 2.931, 7.172], [2.644, 9.049, 9.395], [9.991, 3.875, 19.325], [5.478, 6.103, 14.292], [2.728, 1.593, 10.715], [1.352, 7.004, 6.424], [7.817, 1.752, 6.187], [5.42, 7.312, 5.337], [9.778, 3.491, 6.472], [0.265, 9.126, 10.477], [3.579, 0.453, 5.981], [6.882, 5.316, 14.259], [2.006, 3.444, 6.362], [3.244, 7.85, 10.257], [9.753, 10.49, 5.83], [1.272, 7.04, 8.058], [5.615, 7.687, 14.873], [5.799, 8.831, 5.903], [4.088, 1.568, 9.914], [2.869, 7.014, 5.876], [2.743, 0.871, 12.185], [7.788, 0.97, 8.953], [6.238, 1.427, 8.742], [0.658, 9.84, 6.326], [8.202, 4.571, 10.214], [2.009, 0.063, 5.771], [10.446, 6.038, 10.358], [0.725, 9.852, 7.935], [7.927, 0.428, 10.461], [8.731, 8.962, 12.211], [3.978, 0.544, 7.559], [3.627, 3.347, 6.184], [9.402, 5.01, 11.152], [1.52, 0.913, 9.886], [5.976, 8.555, 7.496], [4.214, 4.76, 5.585], [7.401, 4.099, 7.695], [0.321, 2.938, 16.551], [0.481, 7.769, 12.783], [2.548, 3.204, 10.985], [9.24, 2.826, 16.099], [1.111, 5.931, 9.22], [7.487, 1.046, 14.735], [5.368, 9.484, 17.469], [1.246, 9.872, 9.43], [8.992, 4.042, 15.016], [4.566, 9.791, 5.42], [4.319, 6.324, 6.08], [1.26, 2.589, 13.447], [2.587, 6.308, 9.989], [6.905, 4.378, 22.132], [9.492, 2.625, 23.23], [4.242, 9.627, 23.223], [5.313, 3.49, 16.119], [9.494, 9.624, 23.228], [8.346, 0.878, 23.656], [5.496, 6.126, 21.647], [2.774, 6.127, 21.842], [1.658, 4.378, 22.134], [6.645, 5.817, 18.812], [8.646, 5.961, 18.407], [8.468, 2.406, 19.356], [9.492, 6.123, 23.229], [5.536, 4.38, 23.606], [1.447, 7.616, 19.932], [3.601, 2.325, 15.39], [0.286, 7.88, 23.596], [3.486, 6.953, 17.669], [8.978, 1.451, 15.269], [1.659, 7.878, 22.126], [3.123, 8.202, 11.817], [8.344, 4.378, 23.658], [1.522, 0.318, 19.815], [0.285, 4.373, 23.604], [3.982, 8.281, 19.921], [4.311, 0.742, 19.658], [3.274, 6.492, 19.57], [5.454, 9.4, 19.497], [4.598, 4.907, 19.414], [6.908, 7.873, 22.128], [1.754, 4.976, 19.875], [2.771, 2.63, 21.846], [6.771, 1.28, 19.96], [4.31, 10.016, 14.683], [10.27, 8.768, 17.518], [0.247, 2.62, 21.648], [5.049, 2.831, 19.577], [8.026, 6.124, 21.836], [9.404, 7.894, 19.99], [5.493, 2.636, 21.647], [6.909, 0.878, 22.128], [2.771, 9.628, 21.835], [9.286, 7.192, 16.925], [5.535, 0.879, 23.595], [10.403, 9.491, 19.414], [4.477, 8.589, 13.271], [8.345, 7.87, 23.656], [6.968, 4.069, 19.887], [8.021, 2.629, 21.841], [3.095, 7.881, 23.653], [9.357, 0.668, 19.315], [4.242, 2.629, 23.232], [7.366, 7.725, 17.009], [1.656, 0.877, 22.128], [2.795, 7.483, 14.457], [3.095, 0.876, 23.654], [7.16, 10.038, 15.279], [0.244, 9.629, 21.642], [5.536, 7.878, 23.599], [2.511, 6.165, 16.234], [10.365, 6.202, 19.64], [3.095, 4.381, 23.663], [4.244, 6.128, 23.232], [1.221, 3.829, 18.268], [5.494, 9.623, 21.64], [7.565, 0.968, 13.112], [1.773, 0.426, 14.727], [5.308, 2.44, 17.719], [0.251, 6.123, 21.649], [6.591, 7.734, 19.824], [0.285, 0.873, 23.602], [8.018, 9.625, 21.846], [9.098, 6.668, 15.015], [1.379, 3.798, 12.14], [2.631, 4.312, 16.81], [7.47, 10.169, 11.973], [3.31, 0.608, 15.596], [5.929, 9.381, 12.191], [0.68, 5.988, 17.565], [2.222, 5.332, 12.358], [2.736, 2.628, 18.898], [8.972, 5.5, 12.646], [6.314, 8.827, 16.199], [2.801, 0.866, 18.806], [8.313, 2.795, 17.416], [4.308, 5.261, 11.129], [1.805, 3.347, 15.272], [6.191, 5.03, 17.105], [4.372, 5.242, 15.11], [1.168, 5.429, 14.691], [2.749, 0.185, 17.199], [1.605, 6.638, 13.474], [4.947, 6.456, 12.788], [10.323, 3.688, 11.435]]}, "structure_after_r2SCAN": {"cell_angstrom": [10.5, 10.5, 29.0], "elements": "Si O Si O O Si Si O Si O O O O Si O Si O O O O Si O Si O O Si Si Si O O O O Si O O Si O O O Si O O O Si O Si O O O O O O O Si Si O O O O O O O Si Si Si O Si O O Si O O Hf Hf Hf Hf Hf O O O Hf Hf O Hf Hf O O O O O O Hf O O O O O O Hf Hf O Hf O O O O O O Hf O O O Hf O Hf O Hf Hf O O O O O Hf O Hf O O O O O Hf Hf O Hf Hf O O O O O O O O O Ge O Ge Ge O O O O O Ge Ge O Mg Mg O O O O Ge O O", "tags": "1111001010010000000001011110000101010010101000101011001100011111111100112221222221112211211212121111121211121212221211212212121212211221211121221111111111111111111111", "positions_angstrom": [[6.953, 4.753, 9.195], [6.697, 2.236, 15.006], [1.544, 0.852, 13.227], [0.344, -0.049, 12.669], [0.617, 8.298, 5.828], [5.634, 7.336, 8.509], [8.772, 5.323, 14.21], [6.863, 6.361, 8.959], [10.416, 8.993, 12.053], [8.092, 10.269, 7.905], [0.619, 5.64, 5.964], [4.844, 7.693, 9.872], [3.835, 1.949, 5.338], [0.667, 4.243, 6.794], [4.625, 6.351, 7.683], [8.202, 0.136, 6.31], [4.425, 3.103, 7.58], [7.179, 9.641, 5.498], [0.771, 4.534, 8.393], [8.822, 2.155, 8.539], [4.677, 1.736, 8.418], [5.614, 4.332, 9.957], [8.435, 2.931, 7.172], [2.686, 9.037, 9.373], [10.348, 3.784, 19.221], [5.711, 6.066, 14.205], [2.763, 1.534, 10.703], [1.352, 7.004, 6.424], [7.817, 1.752, 6.187], [5.42, 7.312, 5.337], [9.778, 3.491, 6.472], [0.341, 9.062, 10.476], [3.579, 0.453, 5.981], [7.133, 5.329, 14.19], [2.006, 3.444, 6.362], [3.27, 7.829, 10.237], [9.753, 10.49, 5.83], [1.272, 7.04, 8.058], [5.821, 7.648, 14.78], [5.799, 8.831, 5.903], [4.12, 1.501, 9.908], [2.869, 7.014, 5.876], [2.789, 0.79, 12.153], [7.788, 0.97, 8.953], [6.238, 1.427, 8.742], [0.658, 9.84, 6.326], [8.245, 4.583, 10.192], [2.009, 0.063, 5.771], [10.486, 6.046, 10.337], [0.725, 9.852, 7.935], [7.989, 0.38, 10.421], [8.812, 8.871, 12.176], [3.978, 0.544, 7.559], [3.627, 3.347, 6.184], [9.489, 4.96, 11.097], [1.541, 0.885, 9.87], [5.976, 8.555, 7.496], [4.214, 4.76, 5.585], [7.401, 4.099, 7.695], [0.595, 2.838, 16.436], [0.597, 7.708, 12.781], [2.611, 3.139, 10.956], [9.507, 2.731, 16.014], [1.144, 5.926, 9.209], [7.693, 1.026, 14.626], [5.651, 9.351, 17.364], [1.277, 9.843, 9.422], [9.207, 3.97, 14.976], [4.566, 9.791, 5.42], [4.319, 6.324, 6.08], [1.314, 2.528, 13.385], [2.626, 6.299, 9.936], [7.326, 4.219, 21.991], [9.913, 2.465, 23.089], [4.663, 9.468, 23.082], [5.51, 3.433, 16.028], [9.915, 9.465, 23.087], [8.766, 0.719, 23.515], [5.916, 5.966, 21.506], [3.195, 5.968, 21.702], [2.079, 4.218, 21.993], [7.01, 5.655, 18.71], [8.977, 5.838, 18.267], [8.885, 2.255, 19.274], [9.912, 5.964, 23.089], [5.957, 4.221, 23.466], [1.837, 7.456, 19.796], [3.798, 2.256, 15.215], [0.706, 7.72, 23.455], [3.876, 6.764, 17.556], [9.2, 1.389, 15.142], [2.079, 7.719, 21.986], [3.182, 8.133, 11.806], [8.765, 4.218, 23.517], [1.951, 0.144, 19.709], [0.706, 4.214, 23.463], [4.366, 8.102, 19.819], [4.704, 0.592, 19.533], [3.666, 6.312, 19.458], [5.818, 9.221, 19.379], [4.98, 4.721, 19.313], [7.328, 7.713, 21.987], [2.142, 4.823, 19.72], [3.192, 2.47, 21.706], [7.176, 1.146, 19.803], [4.451, 9.958, 14.548], [10.688, 8.689, 17.363], [0.668, 2.46, 21.507], [5.483, 2.654, 19.45], [8.447, 5.964, 21.695], [9.787, 7.762, 19.798], [5.913, 2.476, 21.506], [7.329, 0.718, 21.988], [3.192, 9.469, 21.694], [9.628, 7.133, 16.849], [5.955, 0.72, 23.454], [10.837, 9.344, 19.27], [4.612, 8.518, 13.198], [8.766, 7.711, 23.515], [7.364, 3.904, 19.756], [8.442, 2.47, 21.701], [3.516, 7.722, 23.512], [9.81, 0.544, 19.199], [4.663, 2.47, 23.092], [7.727, 7.706, 16.827], [2.077, 0.718, 21.988], [2.951, 7.409, 14.398], [3.516, 0.717, 23.513], [7.329, 10.015, 15.124], [0.665, 9.469, 21.502], [5.956, 7.719, 23.458], [2.781, 6.088, 16.166], [10.729, 6.05, 19.518], [3.515, 4.222, 23.523], [4.664, 5.969, 23.091], [1.576, 3.667, 18.15], [5.915, 9.464, 21.499], [7.737, 0.947, 13.004], [1.896, 0.372, 14.692], [5.551, 2.297, 17.56], [0.672, 5.964, 21.508], [6.983, 7.579, 19.668], [0.706, 0.713, 23.461], [8.439, 9.466, 21.705], [9.432, 6.583, 14.947], [1.439, 3.751, 12.087], [2.942, 4.205, 16.691], [7.581, 10.106, 11.932], [3.482, 0.557, 15.466], [6.039, 9.328, 12.109], [1.018, 5.908, 17.45], [2.316, 5.284, 12.255], [3.053, 2.466, 18.766], [9.188, 5.405, 12.62], [6.598, 8.758, 16.073], [3.195, 0.724, 18.68], [8.624, 2.654, 17.353], [4.38, 5.224, 11.148], [2.036, 3.314, 15.146], [6.489, 4.925, 16.99], [4.612, 5.191, 15.009], [1.414, 5.289, 14.611], [3.057, 0.056, 17.08], [1.745, 6.566, 13.43], [5.126, 6.4, 12.715], [10.428, 3.634, 11.282]]}, "run_times": ["melt and quench of 2 cells with the learned potential PET-MAD, 64 runs (166 atoms): 1,960 to 6,501 s each on 4 vCPUs (AMD EPYC, Intel Xeon).", "r²SCAN relaxation, 128 runs (166 atoms): 92 to 930 s each on 16 vCPUs (AMD EPYC, Intel Xeon).", "HSE06 single point, 4 runs (166 atoms): 463 to 975 s each on 16 vCPUs (AMD EPYC, Intel Xeon)."]}